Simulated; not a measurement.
{"formula": "SrAg8Se6", "space_group": "R-3", "property": "band gap", "method": {"name": "HSE06, without phonons or spin–orbit coupling", "program": "dft", "known_error": "In our tests HSE06 closed several narrow gaps, of up to 0.3 eV, and an optical one of 0.75 eV. A zero can also be false where the real crystal has a lower symmetry."}, "notes": ["The calculation keeps the crystal's symmetry, so it could miss a gap that needs orbitals or charges to order, or atoms to pair."], "structure": {"cell": {"a": 7.303, "c": 21.833}, "sites": [["Ag", "6c", 0, 0, 0.3356], ["Ag", "18f", 0.0084, 0.3139, 0.1312], ["Sr", "3a", 0, 0, 0], ["Se", "18f", 0.0063, 0.3593, 0.9242]], "relaxed_in": "r²SCAN", "starting_structure": "a calculated one from the Alexandria database"}, "values": {"band_gap_eV": 0.0}, "ground_state": {"method": "r²SCAN", "program": "dft", "energy_above_hull_meV_per_atom": 62, "band_gap_eV": 0.0, "magnetic_order": "none"}, "notes_on_the_results": {"notes": ["The remaining notes are on the crystal's structure and ground state.", "The ground state's Fermi level lies about 0.3 eV below a gap of about 0.3 eV, with 2 holes between them for every 15 atoms."]}, "run_times": {"this_property": ["HSE06 single point with band energies (15 atoms, 4×4×4 k-mesh, bands at 5 k-points): 2.3 min on 16 vCPUs (Intel Xeon).", "HSE06 single point (15 atoms, 4×4×4 k-mesh): 96 s on 16 vCPUs (Intel Xeon).", "Together these used 62 vCPU-minutes."]}}